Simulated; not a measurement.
{"material": "amorphous Y₀.₉Ga₀.₁O₁.₅ on monolayer MoS₂", "family": "amorphous insulators on monolayer channels", "design": {"channel": "MoS2", "host": "Y", "guest": "Ga", "share": 0.1, "nitrogen": 0}, "what": "one periodic stack of partly crystallised Y₀.₉Ga₀.₁O₁.₅ and monolayer MoS₂, with two interfaces", "formula": "Ga4Mo12Y40H8O70S24", "method": "A stack is periodic, with one perfect trigonal prismatic sheet of 12 formula units between the two faces of a film of the insulator. The film was melted and quenched alone by the learned potential PET-MAD, with every mass set to 25 u, and four hydrogens on each face, which extra anions balance (two H₂O in an oxide). Restraints kept it within 21 Å, the anions apart, and each hydrogen on an anion near its face. That potential, with D3's dispersion, laid the sheet on the film and set the stack's height. Then r²SCAN+rVV10 relaxed its atoms for up to about eight steps at Γ, and r²SCAN at one other k-point lined up the sheet and the film's middle by the potentials at their atoms. The insulator's edges are medians over 6 cells of the glass alone, which PET-MAD quenched and r²SCAN relaxed. They are from PBE0 with 1/ε∞ of exact exchange, in one snapshot of PET-MAD's zero-point and 300 K vibrations. The sheet is cut from the 2H crystal, as r²SCAN+rVV10 relaxes that. Its edges are the free sheet's in HSE06, each moved as spin–orbit coupling moves r²SCAN's. The code is our DFT code, but for the crystal, the spin–orbit shifts and the glass's ε∞, which are VASP's.", "check_against_measurements": {"summary": "This method failed its check, against 20 barriers for holes by photoemission on MoS₂ and WS₂ of one or more layers. A change of insulator was 1.31 eV off (root mean square), where 0.5 was allowed and predicting no change gives 1.28. The values were 1.0 eV off, and the worst, one each of TiO₂ and ZnO, 2.5 eV. Three changes of channel on silica were 0.95 eV off, against 0.57. Six conduction edges by internal photoemission were from 0.4 eV too low to 1.4 eV too high. These figures are from before hydrogen was tethered to the anions in the melt. The channel's gap, which the barrier for electrons subtracts, is unchecked, as are the density, the permittivity and the bonds.", "properties": {}}, "caveats": ["The barriers rest on the dipoles of the film's faces, which the potential and the assumed amount of hydrogen set, and the standard errors leave that out. The potential feels no long-range field, and nothing keeps a film unpolarised. So a stack's barriers are for the film's middle, between faces whose own can differ by 2 eV. An insulator that is grown on a sheet may meet it quite differently, and its screening of the sheet's gap isn't included.", "A stack has a gap if r²SCAN gives it over 0.3 eV at its one k-point. The others are averaged in, and the mean is unsound if they are the majority.", "By our own rule, a cell is partly crystallised if its cations' strongest Bragg peak is over half a perfect crystal's. Glassy ones have 0.15 to 0.4 of it, and some lie between.", "The hybrid's gaps of these glasses can miss those of real films by about 2 eV either way. Silica's is 9.9 eV against a measured 8.9 (Afanas'ev and Stesmans, 2000).", "The quick quench leaves defects in some films, such as molecules of water, or silicon with under four anions."], "this_stack": {"electron_barrier_ev": 3.727, "hole_barrier_ev": -0.14, "r2scan_gap_at_one_k_point_ev": 0.825}, "mean_of_all_stacks": {"electron_barrier_ev": 3.301, "hole_barrier_ev": 0.289, "percent_with_a_gap": 100.0}, "partly_crystallised": true, "strongest_bragg_peak_of_the_cations": 0.537, "closest_pair_across_without_hydrogen": {"atoms": "S–O", "angstrom": 2.8}, "hydrogens_on_no_anion": 0, "oxygens_with_two_or_more_hydrogens": 0, "quench_ps": 14.7, "structure_from_learned_potential": {"lattice_angstrom": [[11.0, 0.0, 0.0], [-5.5, 9.526, 0.0], [0.0, 0.0, 24.038]], "sites_fractional": [["Mo", 0.1542, 0.6678, 0.0558], ["S", 0.8214, 0.333, 0.9903], ["S", 0.8193, 0.3311, 0.1178], ["Mo", 0.324, 0.9997, 0.0576], ["S", 0.9879, 0.6696, 0.9914], ["S", 0.9863, 0.6638, 0.1206], ["Mo", 0.1559, 0.1676, 0.058], ["S", 0.8218, 0.8329, 0.9926], ["S", 0.8212, 0.834, 0.1221], ["Mo", 0.323, 0.5001, 0.0578], ["S", 0.9892, 0.1664, 0.9925], ["S", 0.9882, 0.1684, 0.1219], ["Mo", 0.4888, 0.8329, 0.0569], ["S", 0.1571, 0.5003, 0.9926], ["S", 0.1518, 0.5006, 0.1202], ["Mo", 0.4882, 0.3337, 0.0564], ["S", 0.1575, 0.999, 0.9958], ["S", 0.1546, 0.9983, 0.1221], ["Mo", 0.6553, 0.6668, 0.0574], ["S", 0.3206, 0.3332, 0.9924], ["S", 0.3234, 0.3343, 0.1221], ["Mo", 0.8216, 0.9999, 0.0568], ["S", 0.4891, 0.6663, 0.9928], ["S", 0.4894, 0.6672, 0.1225], ["Mo", 0.6529, 0.1641, 0.0545], ["S", 0.3231, 0.834, 0.992], ["S", 0.3212, 0.8321, 0.1208], ["Mo", 0.8204, 0.5004, 0.055], ["S", 0.4861, 0.166, 0.9912], ["S", 0.4906, 0.1682, 0.1208], ["Mo", 0.9867, 0.8318, 0.0577], ["S", 0.6534, 0.5017, 0.9917], ["S", 0.6561, 0.5, 0.1213], ["Mo", 0.9877, 0.3322, 0.0557], ["S", 0.6547, 0.9969, 0.9912], ["S", 0.6548, 0.0012, 0.1208], ["O", 0.5028, 0.9841, 0.6612], ["O", 0.9105, 0.009, 0.6814], ["Y", 0.1172, 0.4471, 0.3927], ["O", 0.0309, 0.3795, 0.3075], ["Y", 0.8046, 0.952, 0.3182], ["Y", 0.5447, 0.6869, 0.5548], ["O", 0.4963, 0.6395, 0.6484], ["Y", 0.6758, 0.9904, 0.815], ["O", 0.4972, 0.1292, 0.7679], ["O", 0.1392, 0.4631, 0.5688], ["Y", 0.9304, 0.0333, 0.5908], ["O", 0.6567, 0.3872, 0.7183], ["Y", 0.7924, 0.2862, 0.3259], ["Y", 0.1229, 0.0768, 0.4006], ["O", 0.6654, 0.15, 0.8645], ["Y", 0.1727, 0.313, 0.5126], ["O", 0.1859, 0.5071, 0.7015], ["O", 0.871, 0.9411, 0.4054], ["Y", 0.5102, 0.9628, 0.3092], ["O", 0.6275, 0.7943, 0.4738], ["Y", 0.8287, 0.1157, 0.4464], ["O", 0.691, 0.9106, 0.5938], ["O", 0.2782, 0.5415, 0.4586], ["O", 0.2094, 0.2988, 0.7591], ["O", 0.0592, 0.0451, 0.8916], ["Y", 0.9226, 0.6973, 0.565], ["O", 0.1363, 0.7412, 0.7397], ["O", 0.5087, 0.5139, 0.7609], ["Y", 0.4497, 0.1086, 0.8568], ["Y", 0.2557, 0.1178, 0.6267], ["Y", 0.8508, 0.5182, 0.4372], ["O", 0.977, 0.8499, 0.7991], ["Y", 0.8919, 0.3404, 0.5743], ["O", 0.9245, 0.3517, 0.7753], ["O", 0.8808, 0.3382, 0.4133], ["Y", 0.1931, 0.6437, 0.5153], ["O", 0.3092, 0.8983, 0.8342], ["O", 0.8651, 0.7113, 0.4746], ["Y", 0.3504, 0.5733, 0.7638], ["Ga", 0.9189, 0.9493, 0.8391], ["Y", 0.5467, 0.3518, 0.5442], ["O", 0.6352, 0.0864, 0.4885], ["O", 0.4151, 0.3307, 0.6552], ["Ga", 0.7571, 0.7637, 0.4374], ["Y", 0.2816, 0.4458, 0.6338], ["Y", 0.3564, 0.9163, 0.7353], ["O", 0.1234, 0.085, 0.5027], ["O", 0.6186, 0.6153, 0.3953], ["O", 0.3496, 0.7732, 0.251], ["O", 0.7528, 0.7381, 0.7166], ["O", 0.8467, 0.8084, 0.2691], ["Ga", 0.2158, 0.9869, 0.5134], ["O", 0.2786, 0.9972, 0.4407], ["Y", 0.1746, 0.2606, 0.8455], ["Y", 0.5154, 0.1151, 0.4277], ["O", 0.132, 0.8998, 0.3493], ["Y", 0.4636, 0.694, 0.4044], ["O", 0.7261, 0.0852, 0.2609], ["O", 0.3061, 0.2604, 0.3625], ["O", 0.3921, 0.4317, 0.5464], ["O", 0.7078, 0.0697, 0.3671], ["O", 0.3928, 0.8654, 0.3857], ["Y", 0.4521, 0.6182, 0.265], ["Y", 0.7954, 0.5898, 0.2678], ["O", 0.49, 0.8085, 0.762], ["O", 0.9255, 0.1874, 0.531], ["Y", 0.5328, 0.9969, 0.5695], ["O", 0.3552, 0.236, 0.8422], ["Y", 0.9799, 0.5215, 0.7137], ["O", 0.6442, 0.4354, 0.8568], ["O", 0.2511, 0.4678, 0.2285], ["O", 0.6803, 0.5751, 0.5746], ["Y", 0.5348, 0.3997, 0.361], ["O", 0.3808, 0.1047, 0.5536], ["O", 0.9031, 0.6329, 0.6553], ["Y", 0.1003, 0.5425, 0.245], ["Y", 0.077, 0.9178, 0.2667], ["O", 0.0178, 0.5492, 0.8821], ["O", 0.7302, 0.8272, 0.8456], ["Ga", 0.2085, 0.8284, 0.3965], ["Y", 0.8181, 0.3806, 0.8418], ["O", 0.0339, 0.9131, 0.6085], ["O", 0.0337, 0.0841, 0.3108], ["O", 0.3226, 0.5329, 0.3399], ["O", 0.0704, 0.2446, 0.4273], ["O", 0.9376, 0.1161, 0.8158], ["O", 0.5592, 0.4966, 0.2761], ["O", 0.7333, 0.0702, 0.7339], ["Y", 0.7188, 0.6347, 0.7998], ["Y", 0.6432, 0.5423, 0.6677], ["Y", 0.202, 0.294, 0.2896], ["Y", 0.6527, 0.8677, 0.6852], ["O", 0.5522, 0.1857, 0.3394], ["Y", 0.9768, 0.2125, 0.727], ["Y", 0.9901, 0.8492, 0.7009], ["O", 0.843, 0.4131, 0.2399], ["O", 0.8944, 0.3127, 0.6631], ["O", 0.778, 0.4837, 0.3463], ["Y", 0.0872, 0.742, 0.8265], ["O", 0.0991, 0.6449, 0.4193], ["O", 0.1457, 0.8081, 0.5343], ["O", 0.2425, 0.1413, 0.238], ["O", 0.1356, 0.223, 0.6109], ["O", 0.8815, 0.5738, 0.7928], ["O", 0.9312, 0.5195, 0.524], ["O", 0.0331, 0.699, 0.2529], ["O", 0.6604, 0.254, 0.5936], ["O", 0.2712, 0.4975, 0.8518], ["O", 0.5971, 0.3438, 0.4536], ["Y", 0.664, 0.2061, 0.6896], ["O", 0.5707, 0.8027, 0.3195], ["O", 0.4032, 0.775, 0.5478], ["Y", 0.4145, 0.2801, 0.7486], ["O", 0.2377, 0.032, 0.707], ["H", 0.3245, 0.1758, 0.215], ["H", 0.7381, 0.0919, 0.2211], ["H", 0.8, 0.3554, 0.2077], ["H", 0.3423, 0.8023, 0.2138], ["H", 0.3125, 0.5554, 0.8839], ["H", 0.0957, 0.9984, 0.9141], ["H", 0.0807, 0.532, 0.904], ["H", 0.5436, 0.3912, 0.8632]]}, "structure_after_r2scan": {"lattice_angstrom": [[11.0, 0.0, 0.0], [-5.5, 9.526, 0.0], [0.0, 0.0, 24.038]], "sites_fractional": [["Mo", 0.0817, 0.6095, 0.0575], ["S", 0.7516, 0.2775, 0.9915], ["S", 0.7478, 0.2745, 0.1209], ["Mo", 0.2497, 0.9422, 0.0583], ["S", 0.9163, 0.611, 0.9923], ["S", 0.9138, 0.6078, 0.1227], ["Mo", 0.0839, 0.1103, 0.0585], ["S", 0.7511, 0.7764, 0.9923], ["S", 0.7483, 0.7765, 0.1229], ["Mo", 0.2505, 0.444, 0.0583], ["S", 0.9185, 0.11, 0.9925], ["S", 0.9157, 0.1095, 0.1228], ["Mo", 0.4171, 0.7767, 0.0568], ["S", 0.0841, 0.4434, 0.993], ["S", 0.0824, 0.4433, 0.1228], ["Mo", 0.416, 0.2771, 0.0573], ["S", 0.0825, 0.9411, 0.9949], ["S", 0.0832, 0.9425, 0.1239], ["Mo", 0.5838, 0.6102, 0.0571], ["S", 0.2486, 0.2772, 0.9929], ["S", 0.2511, 0.2788, 0.123], ["Mo", 0.7502, 0.9431, 0.057], ["S", 0.4163, 0.6093, 0.9922], ["S", 0.419, 0.6118, 0.1224], ["Mo", 0.5834, 0.1093, 0.056], ["S", 0.2484, 0.7759, 0.9924], ["S", 0.25, 0.7751, 0.1223], ["Mo", 0.7492, 0.443, 0.0567], ["S", 0.4148, 0.1092, 0.9919], ["S", 0.4185, 0.1106, 0.1219], ["Mo", 0.9155, 0.7755, 0.0587], ["S", 0.5822, 0.4431, 0.992], ["S", 0.5833, 0.4433, 0.1223], ["Mo", 0.9166, 0.2762, 0.0574], ["S", 0.5839, 0.9425, 0.9912], ["S", 0.5834, 0.9438, 0.1217], ["O", 0.5245, 0.005, 0.6624], ["O", 0.9285, 0.027, 0.6811], ["Y", 0.1353, 0.4613, 0.3926], ["O", 0.0492, 0.3909, 0.3071], ["Y", 0.8217, 0.9646, 0.3188], ["Y", 0.5659, 0.7047, 0.5555], ["O", 0.516, 0.6567, 0.6503], ["Y", 0.7059, 0.0119, 0.8155], ["O", 0.5177, 0.1551, 0.7677], ["O", 0.1599, 0.4777, 0.5682], ["Y", 0.9501, 0.0519, 0.5905], ["O", 0.6827, 0.415, 0.7213], ["Y", 0.8107, 0.2987, 0.3262], ["Y", 0.1423, 0.0912, 0.4006], ["O", 0.6921, 0.1706, 0.8645], ["Y", 0.1945, 0.3299, 0.5116], ["O", 0.2007, 0.5118, 0.6998], ["O", 0.8896, 0.9555, 0.4056], ["Y", 0.5277, 0.9766, 0.31], ["O", 0.6439, 0.8039, 0.4734], ["Y", 0.8504, 0.132, 0.4467], ["O", 0.7095, 0.9279, 0.594], ["O", 0.297, 0.5553, 0.4584], ["O", 0.2285, 0.312, 0.7581], ["O", 0.0925, 0.0668, 0.8925], ["Y", 0.9444, 0.7156, 0.5648], ["O", 0.1792, 0.7409, 0.7476], ["O", 0.5233, 0.5358, 0.7652], ["Y", 0.4793, 0.1386, 0.8561], ["Y", 0.278, 0.1344, 0.6268], ["Y", 0.8699, 0.5322, 0.4374], ["O", 0.0132, 0.8749, 0.7975], ["Y", 0.9121, 0.3571, 0.5743], ["O", 0.95, 0.3728, 0.7761], ["O", 0.8989, 0.3511, 0.413], ["Y", 0.2139, 0.6591, 0.5156], ["O", 0.3302, 0.9291, 0.8387], ["O", 0.8823, 0.7238, 0.4743], ["Y", 0.3672, 0.6008, 0.761], ["Ga", 0.9512, 0.9697, 0.8383], ["Y", 0.5696, 0.3699, 0.5444], ["O", 0.6573, 0.1023, 0.4895], ["O", 0.438, 0.3473, 0.6564], ["Ga", 0.7749, 0.7759, 0.4365], ["Y", 0.3026, 0.4606, 0.6326], ["Y", 0.3801, 0.9395, 0.7366], ["O", 0.1476, 0.1037, 0.501], ["O", 0.6386, 0.6301, 0.3925], ["O", 0.3687, 0.7882, 0.2511], ["O", 0.7712, 0.7575, 0.7181], ["O", 0.8639, 0.8208, 0.2688], ["Ga", 0.239, 0.0054, 0.5127], ["O", 0.3018, 0.0146, 0.4399], ["Y", 0.1929, 0.2831, 0.8433], ["Y", 0.5392, 0.1314, 0.4281], ["O", 0.1482, 0.9101, 0.3498], ["Y", 0.4813, 0.7063, 0.4047], ["O", 0.7432, 0.0982, 0.2611], ["O", 0.3249, 0.2721, 0.3597], ["O", 0.4139, 0.448, 0.5469], ["O", 0.7236, 0.0829, 0.3679], ["O", 0.4115, 0.8768, 0.3864], ["Y", 0.471, 0.6315, 0.2664], ["Y", 0.8137, 0.6029, 0.2683], ["O", 0.5156, 0.833, 0.7631], ["O", 0.9484, 0.2056, 0.5306], ["Y", 0.5528, 0.0136, 0.5703], ["O", 0.374, 0.259, 0.8443], ["Y", 0.0036, 0.5419, 0.7142], ["O", 0.6652, 0.4502, 0.8586], ["O", 0.268, 0.4817, 0.2265], ["O", 0.7021, 0.5934, 0.5754], ["Y", 0.5536, 0.4109, 0.3603], ["O", 0.4029, 0.1214, 0.5536], ["O", 0.9302, 0.659, 0.6569], ["Y", 0.1179, 0.5539, 0.2459], ["Y", 0.094, 0.93, 0.2676], ["O", 0.0503, 0.5604, 0.8836], ["O", 0.7623, 0.8477, 0.8462], ["Ga", 0.2285, 0.8431, 0.3977], ["Y", 0.8435, 0.4033, 0.8412], ["O", 0.0537, 0.9324, 0.6067], ["O", 0.0509, 0.0964, 0.3104], ["O", 0.3396, 0.5439, 0.339], ["O", 0.0913, 0.2598, 0.426], ["O", 0.9606, 0.1336, 0.8158], ["O", 0.5782, 0.5092, 0.2743], ["O", 0.7556, 0.0935, 0.7344], ["Y", 0.7389, 0.6518, 0.7998], ["Y", 0.6656, 0.5633, 0.6677], ["Y", 0.2186, 0.3054, 0.2893], ["Y", 0.6724, 0.8885, 0.6858], ["O", 0.57, 0.1992, 0.3388], ["Y", 0.9997, 0.2353, 0.7251], ["Y", 0.0069, 0.8737, 0.6996], ["O", 0.8623, 0.4253, 0.2381], ["O", 0.9134, 0.3333, 0.6634], ["O", 0.7979, 0.4963, 0.3456], ["Y", 0.1145, 0.7583, 0.8285], ["O", 0.1178, 0.6586, 0.4193], ["O", 0.1662, 0.8248, 0.5321], ["O", 0.2578, 0.1488, 0.2351], ["O", 0.1562, 0.2379, 0.6115], ["O", 0.9059, 0.597, 0.7941], ["O", 0.9519, 0.5364, 0.5245], ["O", 0.0518, 0.7135, 0.2482], ["O", 0.681, 0.2739, 0.5948], ["O", 0.272, 0.5203, 0.8503], ["O", 0.6177, 0.3593, 0.4528], ["Y", 0.6844, 0.229, 0.6903], ["O", 0.5882, 0.8161, 0.3192], ["O", 0.4226, 0.7907, 0.5487], ["Y", 0.4366, 0.3073, 0.7499], ["O", 0.2507, 0.0356, 0.705], ["H", 0.3533, 0.1867, 0.2228], ["H", 0.76, 0.1072, 0.2216], ["H", 0.8132, 0.3573, 0.2093], ["H", 0.3471, 0.8157, 0.2161], ["H", 0.3224, 0.5786, 0.8816], ["H", 0.162, 0.0379, 0.892], ["H", 0.1257, 0.5387, 0.8793], ["H", 0.5653, 0.4133, 0.8647]]}, "definitions": "The barrier for holes is the channel's valence edge less the insulator's, and that for electrons is the insulator's conduction edge less the channel's. By our own rule, the glass's valence edge passes over one filled level for every 20 anions, which in oxides usually puts it 0.2 to 0.7 eV under the highest, and with nitrogen can put it further. Its conduction edge passes over up to as many empty levels that are spread over fewer than ten atoms.", "run_times": ["r²SCAN and HSE06 on the channel in our DFT code, 2 runs (3 to 12 atoms): 8 to 30 s each on 16 vCPUs (AMD EPYC, Intel Xeon).", "melt, quench and vibrations of the glass with PET-MAD, 6 runs (100 atoms): 735 to 2,559 s each on 4 vCPUs (AMD EPYC, Intel Xeon).", "r²SCAN relaxation of the glass in our DFT code, 6 runs (100 atoms): 115 to 402 s each on 16 vCPUs (AMD EPYC, Intel Xeon).", "levels of the glass in our DFT code, once with HSE06 and twice with dielectric-dependent PBE0, 6 runs (100 atoms): 218 to 368 s each on 16 vCPUs (AMD EPYC).", "melt and quench of the film with PET-MAD, 16 runs (122 atoms): 1,410 to 2,651 s each on 4 vCPUs (AMD EPYC).", "relaxation of the sheet on the film with PET-MAD and D3, 16 runs (158 atoms): 392 to 1,080 s each on 4 vCPUs (AMD EPYC).", "r²SCAN+rVV10 relaxation of the stack in our DFT code, 16 runs (158 atoms): 68 to 136 s each on 16 vCPUs (AMD EPYC, Intel Xeon)."]}